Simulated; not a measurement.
{"layers_of": "vtms", "formula": "SiC5H12", "series": "Only the coverage changes.", "abbreviations": {"vtms": "vinyltrimethylsilane, SiC5H12"}, "face": "θ-CuAl₂(001)", "about": "Part of a network of reactions for the thermal atomic layer deposition of CuAl2 on itself. The slab was cut from the crystal at rev-vdW-DF2's lattice (a = 6.044, c = 4.870 Å), and is 7.1 Å thick, with its lowest 55% of atoms held and Al outermost. In rev-vdW-DF2 it had the lowest surface energy of 29 endings of 9 low-index faces that aren't polar, each in its smallest cell, at chemical potentials midway between those of the film's equilibria with its two neighbouring solids. In rev-vdW-DF2's tests of this slab with Cl, CO and an adatom, a finer k-mesh than the energies' moved an energy of adsorption by up to 0.07 eV (5.8%), a wider cell (where the site was the same) by 0.02 eV (1.8%), and more held layers by 0.10 eV (8.0%), where the percentages are of those energies' mean size. The film is taken to be this form of the crystal, though it may grow in another, or be amorphous.", "method": "Plane-wave PAW DFT in our DFT code. rev-vdW-DF2 made the structures and vibrations, from starts that learned potentials proposed, and r²SCAN+rVV10, optB88-vdW and RPBE are single points on those structures. optB88-vdW is close kin to rev-vdW-DF2, so their agreement shows little. RPBE has no dispersion, so it binds large fragments too weakly, to the slab and to each other. A star marks what is adsorbed. Energies are electronic, with no zero-point energy unless they say so. PET-MAD ran with D3 dispersion. The slab is Al64Cu24, with its lowest 48 atoms held, in a cell of 1.46 nm² by 27.5 Å, with a dipole correction. Its k-mesh is 3×3 for structures and 3×3 for energies, which are extrapolated from a Gaussian smearing of 0.2 eV. Each energy had a search for lower electronic states. rev-vdW-DF2's also tested for a magnet, and the other methods have spin only where it found one. Each layer is the lowest that was found with every copy whole and touching the slab, and with no atom of the slab over about 1.8 Å from its site. It has to repeat with the cell, so an order that doesn't fit is missed. Copies may not come within bonding distance, of about 1.25 single bonds, except by metal, Si or B atoms, or as bare P. Nothing here tests a layer against breaking up, or against a compound of the film. The cell holds only a few copies, and some counts can't pack evenly in it. So where the binding jumps, and by how much, depends on the cell as well as on the ligand. ", "known_errors": ["Against 9 binding energies of H, O and small molecules on Ru, Rh and Ir, derived from measurements, the mean absolute error was 0.33 eV (29% of the mean size) in rev-vdW-DF2, 0.49 (43%) in r²SCAN+rVV10, 0.33 (29%) in optB88-vdW and 0.29 (25%) in RPBE. In rev-vdW-DF2, all of them were too strong. RPBE's error is mostly that of NH₃ and two alkanes, which it binds too weakly or not at all. In rev-vdW-DF2, 7 differences between them of over 0.2 eV (0.61 on average) were 25% off, and 100% had the right sign. So rev-vdW-DF2 missed our pass mark (0.2 eV and 25%, with differences under 50% off and 85% right in sign). Trends between faces are barely tested. No measured case had a halogen, a precursor or a large ligand, or was on Mo or a compound.", "Against the 7 densest layers seen in vacuum on Ru and Rh, the mean absolute error was 0.10 of a layer (17% of the mean size) in rev-vdW-DF2, 0.14 (23%) in r²SCAN+rVV10, 0.10 (17%) in optB88-vdW and 0.08 (14%) in RPBE. Ours end where one more molecule binds by under 30 kT, partly at assumed temperatures, and Cl's and Br's were 56% and 31% too dense in rev-vdW-DF2, though slow sticking may limit the measured ones. Against 2 measured falls of binding with coverage on Ru, the mean absolute error was 0.18 eV (41% of the mean size) in rev-vdW-DF2, 0.15 (34%) in r²SCAN+rVV10, 0.18 (40%) in optB88-vdW and 0.07 (16%) in RPBE. So rev-vdW-DF2 met our pass mark (20% in the layers, and 0.2 eV and 50% in the falls). No measured case was of a large ligand, or on Mo or a compound.", "For 42 random fragments and faces, a search twice as long from another seed differed by 0.010 eV a copy on average over 216 counts (4% of their mean change with coverage), and 0.24 at worst, where no atom of the slab had moved by over 0.8 Å. Where one had, it was 0.037 eV a copy on average over 69 counts (11% of their mean change with coverage), and 0.23 at worst.", "In 54 random cases with no spin in the narrower cells, VASP's r²SCAN+rVV10 gave the changes in a copy's mean energy with coverage within 0.011 eV of this program's on average (2.4% of their mean size), and 0.05 eV at worst."], "search": "At each count the learned potential PET-MAD began 48 to 96 relaxations, of ordered and random arrangements and of changes to the lowest. Another learned potential also ranked the lowest, with short anneals. DFT relaxed up to 5 of each count, and a lower one may exist.", "reaction": "vtms(g) → vtms*", "how_to_read": "A further copy's energy is the mean for those added since the row before. Structures have z from the clean slab's highest atom, and leave out H. Distances between copies leave out H.", "clean_face_in_rev-vdW-DF2": {"sides_Å": [[12.09, 0.0], [0.0, 12.09]], "repeats_of_its_smallest_cell": 4, "work_function_eV": 4.06, "highest_atoms_Å": "Al 0.95 2.08 -2.29; Al 0.95 8.12 -2.29; Al 6.99 2.08 -2.29; Al 6.99 8.12 -2.29; Al 2.08 5.10 -2.29; Al 2.08 11.14 -2.29; Al 8.12 5.10 -2.29; Al 8.12 11.14 -2.29; Al 3.97 0.94 -2.29; Al 3.97 6.99 -2.29; Al 10.01 0.95 -2.29; Al 10.01 6.99 -2.29; Al 5.10 3.97 -2.29; Al 5.10 10.01 -2.29; Al 11.14 3.97 -2.29; Al 11.14 10.01 -2.29; Cu 3.02 3.02 -0.98; Cu 3.02 9.07 -0.98; Cu 9.07 3.02 -0.98; Cu 9.07 9.07 -0.98; Cu 0.00 0.00 -0.98; Cu 0.00 6.04 -0.98; Cu 6.05 0.00 -0.98; Cu 6.04 6.05 -0.98; Al 3.95 5.12 0.00; Al 3.95 11.16 0.00; Al 9.99 5.12 0.00; Al 9.99 11.16 0.00; Al 5.12 2.09 0.00; Al 5.12 8.14 0.00; Al 11.16 2.09 0.00; Al 11.16 8.14 0.00; Al 0.93 3.95 0.00; Al 0.92 9.99 0.00; Al 6.97 3.95 0.00; Al 6.97 9.99 0.00; Al 2.10 0.93 0.00; Al 2.10 6.97 0.00; Al 8.14 0.93 0.00; Al 8.14 6.97 0.00"}, "layers": [{"copies": 1, "per_nm²": 0.7, "each_further_copy_eV": {"rev-vdW-DF2": -1.48, "r²SCAN+rVV10": -1.71, "optB88-vdW": -1.58, "RPBE": -0.54, "range": "1.17 eV, 88% of their mean size (0.23 eV without RPBE)", "signs": "agree"}, "in_rev-vdW-DF2": {"copies_by_their_bonds": {"C to 1 Al (×2)": 1}, "bonds_to_the_slab_Å": {"C–Al": "2.01"}, "mean_bader_charge_e": -1.4, "work_function_eV": 4.01, "largest_move_of_a_slab_atom_Å": 0.56, "structure_Å": "C 3.37 11.44 1.97; C 2.69 12.83 2.02; Si 1.66 13.07 3.58; C 0.10 12.01 3.51; C 2.67 12.54 5.08; C 1.19 14.88 3.80"}}, {"copies": 2, "per_nm²": 1.4, "each_further_copy_eV": {"rev-vdW-DF2": -1.59, "r²SCAN+rVV10": -1.82, "optB88-vdW": -1.74, "RPBE": -0.41, "range": "1.41 eV, 101% of their mean size (0.23 eV without RPBE)", "signs": "agree"}, "mean_of_all_copies_eV": {"rev-vdW-DF2": -1.53, "r²SCAN+rVV10": -1.76, "optB88-vdW": -1.66, "RPBE": -0.47}, "in_rev-vdW-DF2": {"copies_by_their_bonds": {"C to 1 Al (×2)": 2}, "bonds_to_the_slab_Å": {"C–Al": "2.01"}, "to_the_nearest_other_copy_Å": "4.19", "mean_bader_charge_e": -1.4, "work_function_eV": 3.97, "largest_move_of_a_slab_atom_Å": 0.58, "structure_Å": "C 3.39 -0.65 1.97; C 2.63 0.71 2.04; Si 1.54 0.79 3.59; C 0.07 -0.39 3.43; C 2.55 0.27 5.10; C 0.89 2.54 3.87; C 2.66 6.70 1.97; C 3.42 5.34 2.04; Si 4.51 5.26 3.59; C 3.50 5.78 5.09; C 5.16 3.51 3.87; C 5.97 6.44 3.43"}}, {"copies": 3, "per_nm²": 2.1, "each_further_copy_eV": {"rev-vdW-DF2": -1.43, "r²SCAN+rVV10": -1.64, "optB88-vdW": -1.61, "RPBE": -0.02, "range": "1.62 eV, 138% of their mean size (0.21 eV without RPBE)", "signs": "too near zero to tell"}, "mean_of_all_copies_eV": {"rev-vdW-DF2": -1.5, "r²SCAN+rVV10": -1.72, "optB88-vdW": -1.64, "RPBE": -0.32}, "in_rev-vdW-DF2": {"copies_by_their_bonds": {"C to 1 Al (×2)": 3}, "bonds_to_the_slab_Å": {"C–Al": "2.00 to 2.02"}, "to_the_nearest_other_copy_Å": "3.62 to 3.64", "work_function_eV": 3.94, "largest_move_of_a_slab_atom_Å": 0.67, "structure_Å": "C 3.43 -0.57 1.94; C 2.74 0.82 2.04; Si 1.83 1.02 3.69; C 0.58 -0.38 3.86; C 3.01 0.88 5.15; C 1.03 2.72 3.78; C 9.33 5.53 1.89; C 8.65 6.92 2.02; Si 7.64 7.10 3.60; C 6.19 5.89 3.59; C 8.73 6.74 5.09; C 6.97 8.86 3.74; C 9.61 -0.36 1.92; C 8.21 0.28 2.01; Si 7.98 1.19 3.65; C 8.11 0.02 5.13; C 6.28 1.98 3.72; C 9.36 2.46 3.84"}}, {"copies": 4, "per_nm²": 2.7, "each_further_copy_eV": {"rev-vdW-DF2": -1.6, "r²SCAN+rVV10": -1.83, "optB88-vdW": -1.82, "RPBE": 0.07, "range": "1.90 eV, 143% of their mean size (0.23 eV without RPBE)", "signs": "differ, but only by RPBE's"}, "mean_of_all_copies_eV": {"rev-vdW-DF2": -1.52, "r²SCAN+rVV10": -1.75, "optB88-vdW": -1.69, "RPBE": -0.22}, "in_rev-vdW-DF2": {"copies_by_their_bonds": {"C to 1 Al (×2)": 4}, "bonds_to_the_slab_Å": {"C–Al": "2.01 to 2.02"}, "to_the_nearest_other_copy_Å": "3.68", "work_function_eV": 3.92, "largest_move_of_a_slab_atom_Å": 0.71, "structure_Å": "C 3.35 -0.49 1.88; C 2.70 0.91 2.02; Si 1.82 1.13 3.67; C 0.58 -0.27 3.90; C 3.02 1.04 5.13; C 0.99 2.82 3.72; C 9.40 5.55 1.88; C 8.75 6.95 2.02; Si 7.86 7.17 3.67; C 6.62 5.77 3.89; C 9.06 7.07 5.13; C 7.03 8.86 3.73; C 3.52 5.71 1.88; C 2.13 6.37 2.02; Si 1.92 7.27 3.67; C 2.00 6.09 5.13; C 0.24 8.12 3.72; C 3.33 8.50 3.87; C 9.57 -0.34 1.88; C 8.17 0.32 2.02; Si 7.97 1.23 3.67; C 8.06 0.04 5.13; C 6.28 2.07 3.72; C 9.38 2.46 3.87"}}, {"copies": 5, "per_nm²": 3.4, "mean_of_all_copies_eV": {"rev-vdW-DF2": -1.06, "r²SCAN+rVV10": -1.19, "optB88-vdW": -1.25, "RPBE": 0.48}, "in_rev-vdW-DF2": {"copies_by_their_bonds": {"C to 1 Al (×2)": 5}, "bonds_to_the_slab_Å": {"C–Al": "1.98 to 2.10"}, "to_the_nearest_other_copy_Å": "3.12 to 3.61", "mean_bader_charge_e": -1.33, "work_function_eV": 4.11, "largest_move_of_a_slab_atom_Å": 0.94, "structure_Å": "C 3.59 5.66 1.74; C 2.58 6.77 2.10; Si 1.52 6.30 3.58; C 0.89 4.55 3.20; C 2.38 6.24 5.28; C 0.17 7.58 3.84; C 8.46 6.45 1.81; C 9.71 5.62 2.26; Si 9.39 5.36 4.15; C 9.17 7.08 4.94; C 10.63 4.43 5.24; C 7.75 4.54 4.54; C 12.62 10.93 2.24; C 11.08 10.84 2.36; Si 10.46 11.89 3.83; C 9.43 13.40 3.37; C 11.89 12.60 4.84; C 9.48 10.79 5.00; C 6.95 10.48 2.31; C 5.43 10.66 2.54; Si 4.96 9.54 3.98; C 3.13 9.60 4.39; C 5.80 9.92 5.63; C 5.55 7.80 3.56; C 6.39 3.43 1.76; C 5.65 2.12 2.08; Si 4.81 2.02 3.79; C 5.98 1.21 5.04; C 3.16 1.12 3.68; C 4.33 3.66 4.55"}}, {"copies": 6, "per_nm²": 4.1, "mean_of_all_copies_eV": {"rev-vdW-DF2": -0.47, "r²SCAN+rVV10": -0.64, "optB88-vdW": -0.63, "RPBE": 1.34}, "in_rev-vdW-DF2": {"copies_by_their_bonds": {"C to 1 Al (×2)": 6}, "bonds_to_the_slab_Å": {"C–Al": "2.00 to 2.06"}, "to_the_nearest_other_copy_Å": "2.99 to 3.23", "mean_bader_charge_e": -1.35, "work_function_eV": 4.01, "largest_move_of_a_slab_atom_Å": 0.9, "structure_Å": "C 5.91 8.16 1.83; C 7.33 7.66 2.12; Si 7.57 6.47 3.60; C 5.87 5.96 4.23; C 8.45 6.91 5.23; C 8.69 5.08 3.01; C 6.04 3.51 1.77; C 4.85 2.65 2.28; Si 4.97 2.34 4.18; C 4.40 0.64 4.73; C 6.71 2.67 4.81; C 3.99 3.52 5.30; C 12.44 3.39 1.78; C 11.19 2.68 2.36; Si 11.21 2.14 4.22; C 10.13 3.17 5.40; C 12.80 2.07 5.28; C 10.59 0.39 4.28; C -0.49 8.61 1.78; C 0.25 9.95 1.85; Si 1.50 10.58 3.13; C 1.55 12.42 2.70; C 3.26 9.97 2.86; C 1.24 10.44 5.01; C 3.15 5.58 1.79; C 2.35 6.83 2.25; Si 1.63 6.69 4.03; C -0.03 7.48 4.51; C 1.17 4.93 4.45; C 2.86 7.21 5.38; C 7.46 12.68 2.23; C 7.03 11.22 2.46; Si 7.51 10.54 4.18; C 9.21 9.74 4.07; C 7.65 11.78 5.61; C 6.18 9.43 4.95"}}, {"copies": 7, "per_nm²": 4.8, "mean_of_all_copies_eV": {"rev-vdW-DF2": 0.57, "r²SCAN+rVV10": 0.34, "optB88-vdW": 0.46, "RPBE": 2.71}, "in_rev-vdW-DF2": {"copies_by_their_bonds": {"C to 1 Al; C to 2 Al": 4, "C to 1 Al; C to 2 Al; H to 1 Al": 2, "C to 1 Al (×2)": 1}, "bonds_to_the_slab_Å": {"C–Al": "2.01 to 2.44", "H–Al": "1.96 to 2.00"}, "to_the_nearest_other_copy_Å": "2.89 to 2.95", "work_function_eV": 3.74, "largest_move_of_a_slab_atom_Å": 0.8, "structure_Å": "C 1.94 10.49 1.86; C 3.18 11.37 1.87; Si 4.29 11.10 3.43; C 5.94 11.61 2.75; C 3.72 9.44 4.08; C 4.45 11.99 5.13; C 3.08 6.62 1.75; C 3.50 5.26 2.36; Si 3.89 5.46 4.25; C 5.37 6.54 4.41; C 2.64 6.46 5.29; C 4.21 4.09 5.54; C 9.00 0.12 1.49; C 9.62 1.25 2.32; Si 10.00 0.63 4.16; C 11.28 -0.67 3.82; C 8.74 -0.32 5.28; C 10.56 1.66 5.66; C 6.29 2.77 1.72; C 6.90 4.05 2.37; Si 7.71 3.72 4.10; C 9.57 3.96 4.03; C 7.12 2.00 4.52; C 7.35 4.48 5.84; C 0.26 2.89 1.59; C 0.90 1.58 2.05; Si 1.74 1.86 3.74; C 3.47 2.24 3.14; C 1.10 3.35 4.70; C 1.63 0.56 5.13; C 6.11 8.91 1.42; C 6.90 7.77 2.06; Si 7.57 8.39 3.74; C 8.81 9.66 3.16; C 8.43 7.20 4.86; C 6.68 9.27 5.17; C 9.55 6.01 1.60; C 10.30 7.25 2.08; Si 11.48 7.04 3.55; C 12.48 5.68 2.84; C 11.25 6.56 5.39; C 12.48 8.59 3.70"}}, {"copies": 8, "per_nm²": 5.5, "mean_of_all_copies_eV": {"rev-vdW-DF2": 1.96, "r²SCAN+rVV10": 1.77, "optB88-vdW": 1.89, "RPBE": 4.32}, "in_rev-vdW-DF2": {"copies_by_their_bonds": {"C to 1 Al; C to 2 Al": 4, "C to 1 Al; C to 2 Al; H to 1 Al": 3, "C to 1 Al; C to 3 Al; H to 1 Al": 1}, "bonds_to_the_slab_Å": {"C–Al": "2.04 to 2.54", "H–Al": "1.85 to 1.96"}, "to_the_nearest_other_copy_Å": "2.78 to 2.84", "work_function_eV": 3.8, "largest_move_of_a_slab_atom_Å": 0.93, "structure_Å": "C 3.10 0.14 1.62; C 4.13 1.01 2.35; Si 3.97 1.51 4.30; C 2.84 2.96 4.34; C 5.58 1.97 5.18; C 3.33 0.65 5.92; C 3.02 6.13 1.55; C 4.08 6.97 2.27; Si 3.92 7.56 4.19; C 2.79 8.96 3.82; C 5.56 8.03 4.98; C 3.29 6.92 5.92; C 9.31 6.03 1.36; C 10.43 6.79 2.02; Si 10.06 7.76 3.67; C 9.56 9.35 2.85; C 11.48 7.87 4.89; C 8.88 7.42 5.13; C 9.27 -0.01 1.39; C 10.41 0.61 2.19; Si 9.89 1.46 3.87; C 8.83 2.79 3.09; C 11.29 1.93 5.00; C 8.81 1.12 5.43; C -0.62 3.48 1.69; C 0.70 3.67 2.42; Si 0.48 4.52 4.17; C 1.40 6.08 3.95; C 0.87 4.12 6.05; C -1.34 4.83 4.47; C 0.53 8.77 1.80; C 0.63 10.16 2.42; Si 0.39 10.71 4.27; C 1.22 12.33 4.00; C 1.11 10.19 6.01; C -1.32 10.87 4.99; C 5.20 9.78 1.65; C 6.67 9.64 2.07; Si 6.68 10.63 3.72; C 7.04 12.33 3.09; C 7.54 10.38 5.41; C 4.98 10.87 4.45; C 4.94 3.91 1.68; C 6.41 3.64 2.03; Si 6.62 4.69 3.67; C 6.99 6.35 2.93; C 7.61 4.51 5.30; C 5.00 4.87 4.55"}}], "denser_layers": "The search stopped once further copies bound over 3.5 eV more weakly than a lone one on PET-MAD. Beyond 4 in the cell further copies are unbound against vtms(g) in every method, so those rows are forced packings. A real layer may saturate well before that, or take up more by rebuilding the face further.", "whether_the_methods_agree_on_further_copies": {"margin_eV": 0.05, "on_each_member's_sign": {"agree": 2, "disagree": 1, "too_close_to_tell": 1}, "on_each_pair's_order": {"agree": 1, "disagree": 4, "too_close_to_tell": 1}}, "doubts": ["Some of these results are doubtful; see the notes after them."], "notes_on_the_results": {"doubts": ["With 5, 6, 8 in the cell, atoms of the slab move by up to 0.9 Å, which the listed structures don't show. So those energies include a lifting of atoms or a rebuilding of the face, which wasn't searched for itself. They can lie several eV a cell above the lowest, so no further copy's energy is listed between such a row and the next."]}, "run_times": ["a search for a fragment's layers with the learned potential PET-MAD (232 atoms): 5,503 s on 16 vCPUs (Intel Xeon).", "anneals by molecular dynamics, and relaxations with a learned potential, and not DFT, 8 runs (106 to 232 atoms): 105 to 177 s each on one shared H100.", "relaxations with a learned potential, and not DFT, 8 runs (106 to 232 atoms): 1 to 4 s each on one shared H100.", "rev-vdW-DF2 relaxation of a slab in our DFT code, 27 runs (88 to 196 atoms): 45 to 1,188 s each on 16 vCPUs (AMD EPYC, Intel Xeon).", "rev-vdW-DF2 single point on a slab in our DFT code, with a search for lower electronic states, 8 runs (88 to 196 atoms): 40 to 431 s each on 16 vCPUs (AMD EPYC, Intel Xeon).", "r²SCAN+rVV10 single point on a slab in our DFT code, with a search for lower electronic states, 7 runs (88 to 196 atoms): 117 to 478 s each on 16 vCPUs (AMD EPYC, Intel Xeon).", "optB88-vdW single point on a slab in our DFT code, with a search for lower electronic states, 7 runs (88 to 196 atoms): 54 to 89 s each on 16 vCPUs (AMD EPYC, Intel Xeon).", "RPBE single point on a slab in our DFT code, with a search for lower electronic states, 7 runs (88 to 196 atoms): 32 to 196 s each on 16 vCPUs (AMD EPYC, Intel Xeon).", "rev-vdW-DF2 relaxation of a slab in our DFT code, 7 runs (214 to 232 atoms): 103 to 479 s each on 32 vCPUs (AMD EPYC, Intel Xeon).", "rev-vdW-DF2 single point on a slab in our DFT code, with a search for lower electronic states, 2 runs (214 to 232 atoms): 319 to 525 s each on 32 vCPUs (AMD EPYC).", "r²SCAN+rVV10 single point on a slab in our DFT code, with a search for lower electronic states, 2 runs (214 to 232 atoms): 158 to 174 s each on 32 vCPUs (AMD EPYC).", "optB88-vdW single point on a slab in our DFT code, with a search for lower electronic states, 2 runs (214 to 232 atoms): 39 to 40 s each on 32 vCPUs (AMD EPYC).", "RPBE single point on a slab in our DFT code, with a search for lower electronic states, 2 runs (214 to 232 atoms): 30 to 53 s each on 32 vCPUs (AMD EPYC)."]}